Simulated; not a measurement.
{"formula": "BaCaMnS3", "space_group": "Cmcm", "property": "effective masses", "method": {"name": "r²SCAN+rVV10 without spin–orbit coupling or phonons, as the bare bands' conductivity masses, averaged over each edge's carriers at 300 K", "program": "The DFT code and BoltzTraP2 26.3.1", "known_error": "We have no test on magnets or on bands as narrow as its holes', whose masses depend strongly on the functional, and whose real carriers often hop as small polarons."}, "notes": ["A carrier's mass is the harmonic mean over directions.", "The distance to the next band is the least at one k-point, among the states within 0.1 eV of the edge.", "The masses are averaged over magnetic domains.", "The moments are held in their order, which a real crystal may have lost at 300 K. Another order, even of nearly the same energy, can halve or double a heavy mass.", "The remaining notes are on the crystal's structure and ground state.", "Without a U, the gap in r²SCAN+rVV10 of a compound with moments on an open d shell can be several times too narrow.", "r²SCAN+rVV10 can choose the wrong magnetic order, or give one to a crystal that really has none."], "structure": {"cell": {"a": 4.116, "b": 13.625, "c": 10.521}, "sites": [["Ba", "4c", 0, 0.2537, 0.25], ["Ca", "4a", 0, 0, 0], ["Mn", "4c", 0, 0.5309, 0.25], ["S", "4c", 0, 0.9342, 0.25], ["S", "8f", 0, 0.3661, 0.5704]], "relaxed_in": "r²SCAN+rVV10", "starting_structure": "a calculated one from the Open Quantum Materials Database"}, "values": {"electron_mass_mₑ": 0.63, "electron_masses_by_direction_mₑ": {"along a": 0.45, "along b": 0.69, "along c": 0.88}, "electron_density_of_states_mass_mₑ": 0.63, "effective_density_of_conduction_states_at_300_K_per_cm3": 1.3e+19, "distance_to_the_next_conduction_band_of_its_spin_eV": 0.41, "hole_mass_mₑ": 3.5, "hole_masses_by_direction_mₑ": {"along c": 1.6, "along b": 4.9, "along a": 20}, "hole_density_of_states_mass_mₑ": 8.0, "effective_density_of_valence_states_at_300_K_per_cm3": 5.6e+20, "distance_to_the_next_valence_band_of_its_spin_eV": 0.0}, "ground_state": {"method": "r²SCAN+rVV10", "program": "dft", "energy_above_hull_meV_per_atom": 40, "magnetic_order": "antiferromagnetic"}, "notes_on_the_results": {"notes": ["The magnetic cell is twice as large as the crystal's primitive cell. That folds the bands, so the next band can be the same one, brought from another wavevector."]}, "run_times": {"this_property": ["r²SCAN+rVV10 single point with band energies, 7 runs (24 atoms, 72 k-points, spin-polarised): from 17 s (bands at 1 k-point) to 2.3 min (bands at 320 k-points) on 16 vCPUs (AMD EPYC), summing to 10 min.", "BoltzTraP2, band interpolation and Boltzmann transport (24 atoms, 16 bands, 634 irreducible k-points): 22 s on 4 vCPUs (AMD EPYC).", "Together these used 2.7 vCPU-hours."]}}